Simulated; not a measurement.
{"formula": "Pd6AgAu", "space_group": "P4/mmm", "property": "Bader charges", "method": {"name": "r²SCAN, with Bader's analysis of the density", "program": "our DFT code", "known_error": "In our tests on over 100 crystals, our DFT code's and VASP's mean charges of an element differed by 0.01 e in the median, and by about 0.3 e at most, in perchlorates, where our DFT code's match a calculation with all the electrons."}, "notes": ["Sites are numbered by element in the order of the structure's list, and are given only where an element's atoms differ by 0.05 e or more.", "A Bader charge is not an oxidation state: in a salt it's usually smaller, and in an alloy it also counts how the atoms share the space.", "Our own script averages the atoms' charges, and gives any maximum of the density on a bond between two like atoms of a non-metal or metalloid to those atoms.", "Electrons between the atoms, as in an electride, count as an atom's unless the density has a maximum there.", "The values leave out spin–orbit coupling."], "caution": "The crystal's structure or ground state is in some doubt; see the notes after the results.", "structure": {"cell": {"a": 3.947, "c": 7.958}, "sites": [["Pd", "1a", 0, 0, 0], ["Pd", "1b", 0, 0, 0.5], ["Pd", "4i", 0, 0.5, 0.2492], ["Ag", "1c", 0.5, 0.5, 0], ["Au", "1d", 0.5, 0.5, 0.5]], "relaxed_in": "r²SCAN", "starting_structure": "a calculated one from the Alexandria database"}, "values": {"mean_charges_e": {"Pd": 0.0, "Ag": 0.16, "Au": -0.15}, "charges_of_unlike_sites_e": {"Pd1": -0.05, "Pd2": 0.04, "Pd3": 0.0}, "mean_basin_volumes_Å3": {"Pd": 15.3, "Ag": 14.8, "Au": 17.1}}, "ground_state": {"method": "r²SCAN", "program": "our DFT code", "energy_above_hull_meV_per_atom": 9, "magnetic_order": "ferromagnetic", "kind_of_order_is_decided_in_this_method": false}, "notes_on_the_results": {"notes": ["The remaining notes are on the crystal's structure and ground state.", "The magnetic order is undecided, since the lowest states are too close to rank with confidence. DFT often gives a metal weak moments that the real one lacks, so this one's may not be real."]}, "run_times": {"this_property": ["Our DFT code, r²SCAN single point with Bader charges (8 atoms, 810 k-points, spin-polarised): 1.7 min on 4 vCPUs (AMD EPYC)."]}}